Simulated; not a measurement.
{"formula": "V4MnRh5", "space_group": "P4/mmm", "property": "electric field gradients and quadrupole couplings", "method": {"name": "r²SCAN", "program": "dft", "known_error": "In our tests on 74 crystals, none a known magnet or with a U, 83 quadrupole couplings lay typically 10% from the measured ones, but small ones can be far off, and in four salts with nearly degenerate d orbitals Fe's Mössbauer splittings were mostly 1.6 to 3 times too large."}, "notes": ["The gradients are for atoms at rest. Vzz is the tensor's principal value of largest size. A coupling is the size of eQVzz/h, for the isotope's tabulated quadrupole moment Q (Stone, IAEA, INDC(NDS)-0833, 2021). A site's number counts its element's sites in the structure's order.", "The remaining notes are on the crystal's structure and ground state.", "r²SCAN can give a metal moments that are too large, or that the real one lacks, and can choose the wrong order."], "caution": "Some of these results are doubtful; see the notes after them.", "structure": {"cell": {"a": 2.776, "c": 17.772}, "sites": [["V", "2g", 0, 0, 0.1989], ["V", "2g", 0, 0, 0.3996], ["Mn", "1a", 0, 0, 0], ["Rh", "1d", 0.5, 0.5, 0.5], ["Rh", "2h", 0.5, 0.5, 0.1054], ["Rh", "2h", 0.5, 0.5, 0.3008]], "relaxed_in": "r²SCAN", "starting_structure": "a calculated one from the Alexandria database"}, "values": {"sites": {"V1": {"Vzz_1e21_V_per_m2": 0.86, "asymmetry": 0.0, "Vzz_axis": "along c", "isotope": "51V", "quadrupole_coupling_size_MHz": 1.08, "highest_NQR_line_MHz": 0.232}, "V2": {"Vzz_1e21_V_per_m2": 0.77, "asymmetry": 0.0, "Vzz_axis": "along c", "isotope": "51V", "quadrupole_coupling_size_MHz": 0.971, "highest_NQR_line_MHz": 0.208}, "Mn": {"Vzz_1e21_V_per_m2": -0.95, "asymmetry": 0.0, "isotope": "55Mn", "quadrupole_coupling_size_MHz": 7.6, "highest_NQR_line_MHz": 2.28}, "Rh1": {"Vzz_1e21_V_per_m2": 2.97, "asymmetry": 0.0}, "Rh2": {"Vzz_1e21_V_per_m2": 5.15, "asymmetry": 0.02}, "Rh3": {"Vzz_1e21_V_per_m2": 2.61, "asymmetry": 0.05}}}, "ground_state": {"method": "r²SCAN", "program": "dft", "energy_above_hull_meV_per_atom": 36, "magnetic_order": "ferrimagnetic"}, "notes_on_the_results": {"notes": ["At V1, a coarser mesh of k-points changes the gradient by 10%.", "At V2, a coarser mesh of k-points changes the gradient by 8%.", "By Löwdin's projections, V1's d orbitals hold 3.80 electrons, and dxy + dx²−y² − (dxz + dyz)/2 − dz² is +0.10, with z along the axis of Vzz; V2's d orbitals hold 3.81 electrons, and dxy + dx²−y² − (dxz + dyz)/2 − dz² is +0.08, with z along the axis of Vzz. These counts move charge from anions to cations, so they compare only between sites with like neighbours, and to about 0.03 electron. A positive imbalance makes Vzz more positive, but uneven p orbitals, which aren't counted, often outweigh it.", "At Mn, Rh1, Rh2 and Rh3, a coarser mesh of k-points may change the gradient by up to a quarter, or by 0.04 × 10²¹ V/m² where it is small.", "The gradients are those of the magnetic state, whose order, uneven filling of the orbitals or slight distortion can give a site a gradient or an asymmetry that the structure's symmetry forbids. Where it makes a site's atoms differ, the largest is given. Vzz runs from +0.42 to +0.86 at V1 and from −0.95 to −0.67 at Mn. An NQR line leaves out the hyperfine field of that order, which would split it."]}, "run_times": {"this_property": ["r²SCAN single point with electric field gradients, 2 runs (20 atoms, spin-polarised): 82 s (324 k-points) and 2.7 min (676 k-points) on 16 vCPUs (AMD EPYC).", "r²SCAN single point (20 atoms, 324 k-points, spin-polarised): 65 s on 16 vCPUs (AMD EPYC).", "Together these used 82 vCPU-minutes."]}}